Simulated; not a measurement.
{"formula": "UCuPO", "space_group": "P4/nmm", "property": "Bader charges", "method": {"name": "r²SCAN, with Bader's analysis of the density", "program": "our DFT code", "known_error": "In our tests on over 100 crystals, our DFT code's and VASP's mean charges of an element differed by 0.01 e in the median, and by about 0.3 e at most, in perchlorates, where our DFT code's match a calculation with all the electrons."}, "notes": ["A Bader charge is not an oxidation state: in a salt it's usually smaller, and in an alloy it also counts how the atoms share the space.", "Our own script averages the atoms' charges, and gives any maximum of the density on a bond between two like atoms of a non-metal or metalloid to those atoms.", "The values leave out spin–orbit coupling.", "The remaining notes are on the crystal's structure and ground state.", "A partly filled 5f shell has several states in r²SCAN, and a calculation can end in one that is up to 0.1 eV per atom above the lowest, with another gap and another ranking of the magnetic orders.", "The ground state's moments on uranium are the spins alone, without the orbital moments that spin–orbit coupling brings. The real moments on uranium, and their order, may be quite different, or they may vanish.", "r²SCAN puts the filled 5f levels of uranium too high and the empty ones too low, so the real gap may be much wider than r²SCAN's.", "With spin–orbit coupling a gap in r²SCAN is usually too narrow, so it needn't be nearer the real one than the gap without.", "r²SCAN can choose the wrong magnetic order, or give one to a crystal that really has none."], "values": {"mean_charges_e": {"U": 2.2, "Cu": 0.21, "P": -1.13, "O": -1.29}, "mean_basin_volumes_Å3": {"U": 17.4, "Cu": 11.7, "P": 19.5, "O": 10.8}}, "structure": {"origin_choice": 2, "cell": {"a": 3.787, "c": 8.282}, "sites": [["U", "2c", 0.25, 0.25, 0.3355], ["Cu", "2a", 0.75, 0.25, 0], ["P", "2c", 0.25, 0.25, 0.8282], ["O", "2b", 0.75, 0.25, 0.5]], "relaxed_in": "r²SCAN", "starting_structure": "a measured one from the Crystallography Open Database"}, "ground_state": {"method": "r²SCAN", "program": "our DFT code", "energy_above_hull_meV_per_atom": 0, "magnetic_order": "antiferromagnetic"}, "run_times": {"this_property": ["Our DFT code, r²SCAN single point with Bader charges (8 atoms, 294 k-points, spin-polarised): 65 s on 4 vCPUs (AMD EPYC)."]}}